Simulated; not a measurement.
{"formula": "GdCu3Fe4O12", "space_group": "Im-3", "property": "refractive index and optical absorption", "method": {"name": "r²SCAN+U by independent particles, moved to HSE06's gap, without excitons, local fields, phonons or spin–orbit coupling", "program": "dft", "known_error": "We have no test on magnets, and in our tests on 54 other crystals with direct gaps over 1.2 eV, it missed the refractive index measured below the gap by 3% on average."}, "notes": ["The onsets share the error of HSE06's gap. In our tests on 44 magnetic insulators of 3d metals, HSE06 missed the measured gap, mostly an edge of absorption, by 0.7 eV on average, and was usually too wide.", "The remaining notes are on the crystal's structure and ground state.", "The measured crystal that matches it was made under high pressure, and may be only metastable at normal pressure.", "r²SCAN binds monovalent Cu in oxides too weakly against divalent Cu and the metal, by about 0.1 eV for each Cu atom in our test against measurement. So it makes Cu₂O unstable against CuO and Cu, though the real one is stable.", "In our tests on oxides, the gap in r²SCAN with a U missed measured ones by 0.5 eV on average, and was about as often too wide as too narrow.", "r²SCAN+U can choose the wrong magnetic order, or give one to a crystal that really has none."], "caution": "Some of these results are doubtful; see the notes after them.", "values": {"refractive_index_at_long_wavelengths": 2.82, "electronic_permittivity": 7.95, "refractive_index_at_589_nm": 3.96, "abbe_number": null, "onset_of_direct_absorption_at_1_per_μm_eV": 2.09, "onset_above_band_gap_eV": 0.0, "onset_of_direct_absorption_at_10_per_μm_eV": 2.22, "direct_absorption_at_589_nm_per_μm": 2.2, "efficiency_of_an_ideal_solar_cell_0.5_μm_thick_by_direct_absorption_percent": 20.8}, "structure": {"cell": {"a": 7.379}, "sites": [["Gd", "2a", 0, 0, 0], ["Cu", "6b", 0, 0.5, 0.5], ["Fe", "8c", 0.25, 0.25, 0.25], ["O", "24g", 0, 0.1654, 0.3096]], "relaxed_in": "r²SCAN+U (U = 2.5 eV on Fe)", "starting_structure": "a measured one from the Crystallography Open Database"}, "ground_state": {"method": "r²SCAN+U", "program": "dft", "energy_above_hull_meV_per_atom": 13, "magnetic_order": "antiferromagnetic"}, "notes_on_the_results": {"notes": ["Every transition is moved up by 1.09 eV, which makes the least direct gap 2.09 eV, as in HSE06. That is also its band gap.", "The transition across r²SCAN+U's least direct gap is weak: its Kane energy 2|p|²/m is 0.17 eV, as a mean over polarisations. Several states lie at each end, and the Kane energy is summed over those at one end. The first transition at that point whose mean Kane energy is 1 eV or more lies 0.25 eV higher.", "Up to 9 eV, the mean ε₂, smoothed, has peaks of 14 at 2.5 eV, 7.2 at 4.2 eV and 11 at 5.2 eV.", "Light of 589 nm lies above the direct gap, so the index there is the real part of a complex one, which we haven't tested and which can change fast with the wavelength. The index doesn't rise from 656 nm to 486, where it is 3.41 and 3.25, so it has no Abbe number.", "Sunlight (AM1.5G) offers 12.8 mA/cm² above the band gap of 2.09 eV, of which a film 500 nm thick on a mirror, with no reflection at its front, absorbs 12.6. With only the radiative loss of a perfect absorber with that gap, a film's efficiency would be 20.8%. That is as uncertain as the absorption near the edge.", "The shift exceeds the gap that it corrects, so the strength of the absorption near the edge is uncertain. Where that absorption is strong, the index is uncertain too, even at long wavelengths. In a magnet one shift for all transitions is crude, and those within an ion's own shell, which colour many such crystals, are missing. r²SCAN+U misplaces the f levels of Gd, so the transitions from or to them are unreliable."]}, "run_times": {"this_property": ["HSE06 single point with band energies (40 atoms, 3×3×3 k-mesh, bands at 4 k-points, spin-polarised): 67 s on 32 vCPUs (AMD EPYC).", "r²SCAN+U single point with independent-particle optics, 3 runs (40 atoms, 5×5×5 k-mesh, spin-polarised): from 69 s (1 k-point for the optics, 113 empty bands) to 27 min (162 empty bands) on 16 vCPUs (AMD EPYC), summing to 49 min.", "Together these used 14 vCPU-hours."]}}